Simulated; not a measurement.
{"formula": "HfTi6In5", "space_group": "Immm", "property": "plasma frequency and Fermi velocity", "method": {"name": "r²SCAN", "program": "The DFT code and BoltzTraP2 26.3.1", "known_error": "In our tests on 28 metals, its plasma frequencies missed the measured ones by 13% in the median and were mostly too high, most of all in the magnets Fe and FeSn, at 1.7 and 2.6 times the measured."}, "notes": ["BoltzTraP2 interpolated the bands from 686 irreducible k-points. The sums over the Fermi surface are at 300 K, without spin–orbit coupling. The plasma frequency is Drude's, unscreened. All electrons are taken to have one mean free path λ, which isn't calculated. Correlations that make electrons heavier are left out.", "These are the figures of the magnetic order that is given, and can change much with that order.", "The remaining notes are on the crystal's structure and ground state.", "r²SCAN can give a metal moments that are too large, or that the real one lacks, and can choose the wrong order."], "caution": "The crystal's structure or ground state is in some doubt; see the notes after the results.", "structure": {"cell": {"a": 4.226, "b": 8.6, "c": 12.84}, "sites": [["Hf", "2a", 0, 0, 0], ["Ti", "4h", 0, 0.2526, 0.5], ["Ti", "8l", 0, 0.2493, 0.1669], ["In", "2d", 0.5, 0, 0.5], ["In", "4i", 0, 0, 0.332], ["In", "4j", 0.5, 0, 0.1641]], "relaxed_in": "r²SCAN", "starting_structure": "a calculated one from the Alexandria database"}, "values": {"plasma_frequency_eV": 1.62, "rms_fermi_velocity_1e5_m_per_s": 1.68, "resistivity_times_mean_free_path_1e-16_ohm_m2": 34.6, "lowest_plasma_frequency_eV": 1.49, "highest_plasma_frequency_eV": 1.69, "resistivity_times_mean_free_path_along_best_axis_1e-16_ohm_m2": 31.4, "resistivity_times_mean_free_path_along_worst_axis_1e-16_ohm_m2": 40.1}, "ground_state": {"method": "r²SCAN", "program": "dft", "energy_above_hull_meV_per_atom": 35, "magnetic_order": "antiferromagnetic", "kind_of_order_is_decided_in_this_method": false}, "notes_on_the_results": {"notes": ["The plasma frequency is 1.69 eV along a, 1.67 along c and 1.49 along b, with a root mean square of 1.62. On their own k-mesh, these sums have 0.69 states per eV and atom at the Fermi level.", "The resistivity times λ is 31.4 × 10⁻¹⁶ Ω m² along a, 33.4 along c and 40.1 along b, with a harmonic mean of 34.6.", "The remaining notes are on the crystal's structure and ground state.", "The magnetic order is undecided, since the lowest states are too close to rank with confidence.", "In its magnetic order, a distortion shifts atoms by up to 0.02 Å, which is averaged out in the structure that is given."]}, "run_times": {"this_property": ["r²SCAN single point with band energies, 5 runs (12 atoms, 400 k-points, spin-polarised): from 72 s (bands at 95 k-points) to 2.5 min (bands at 686 k-points) on 16 vCPUs (AMD EPYC), summing to 9.0 min.", "BoltzTraP2, band interpolation and Boltzmann transport, 3 runs (12 atoms, 16 bands): from 5 s (95 irreducible k-points) to 5 s (686 irreducible k-points) on 4 vCPUs (AMD EPYC), summing to 15 s.", "Together these used 2.4 vCPU-hours."]}}